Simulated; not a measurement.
{"title": "Infrared bands before and after a step.", "sort": "dissociative adsorption", "process": "epitaxy on Si from the vapour, or its doping, pretreatment or contamination", "equation": "GaCl₃(g) → GaCl₂* + Cl*", "surface": "Each dangling bond bears H, except at the reacting site. The site is two bonded surface atoms (Si and Si), which are bare. What it costs to uncover a site isn't counted. In the equation, * marks a group on the surface.", "molecules": ["gallium trichloride"], "series": [{"what_changes": "the reaction", "here": "GaCl₃(g) → GaCl₂* + Cl*"}, {"series": "dissociative adsorption, as the face changes (reaction: GaCl₃(g) → GaCl₂* + Cl*; crystal: Si; cover of the other sites: H)", "what_changes": "the face"}, {"what_changes": "the crystal", "here": "Si, at two bonded surface atoms (bare Si and bare Si)"}, {"what_changes": "the site", "here": "at two bonded surface atoms (bare Si and bare Si)"}], "method": {"structures": "The slab has 5 atomic layers, and was built at the bulk's r²SCAN+rVV10 lattice constants. Its lowest layer is held, as is the underside's ending of H. The top's reconstruction and cover were chosen, and weren't tested against others. A learned potential (or in a few steps a rule) proposed the step's product, and r²SCAN+rVV10 in our DFT code relaxed it and the surface before the step. Lower forms may exist. The periodic cell is 11.53 by 10.87 Å at 90°, with about 10 Å of vacuum along z. For this record each method relaxed all but the 24 held atoms again, in that same cell, by our quasi-Newton optimiser on VASP's forces, to 0.015 eV/Å unless a doubt says otherwise.", "dft": "Plane-wave PAW DFT in VASP 6.6.1, with a cutoff of 520 eV, a 2×2 mesh of k-points shifted from Γ by 0.5 and 0.5 of a step, Gaussian smearing of 0.02 eV, a dipole correction, and no spin unless a note says so. A value is r²SCAN+rVV10's unless it names another method.", "vibrations": "Each method's force constants are from central differences of its forces, at ±0.03 Å, or ±0.015 Å for an H on C, N, O, F or another H. Only the atoms whose positions are listed move: the added and the reacting groups, some other groups whose bond to H the step stretches, shortens or turns, and some of the atoms that hold them. The others are held in place, and atoms that a translation of the slab relates share their constants.", "bands": "A band gathers nearby modes with one assignment, and gives their summed intensity and their mean wavenumber, weighted by the intensities of r²SCAN+rVV10's modes. Another method's modes, and those with every moving H replaced by D, are matched by overlap, and left out where that is poor. Modes under 300 cm⁻¹ aren't given, nor the slab's own, nor most that are dark because like groups move out of phase. A band's coupling is the kinetic energy that the held neighbours would have as free masses, as a share of its own. It's stated from 4%, where the band is less sure, and the band is left out from 8%, or from 30% for a ligand's own motion. Some that are given still lie among the slab's own phonons, and would mix with them.", "assignments": "Our code makes the assignments, by each bond's share of the potential energy and the bends' kinetic energies. Shares are rough for bends, and for bonds in a ring or a bridge, so a name with a share under half is unsure too. “On” lists a group's bonded neighbours, and a dash says nothing of a bond's order. Symmetric and antisymmetric compare a bridge's bonds to like atoms, and otherwise the like bonds of the atom that is named first. A force constant is the Cartesian one between the bond's two atoms, along the bond, and not a valence one.", "intensities": "An intensity is the usual double-harmonic one, per mole of cells, for only the named directions of the field. The normal one is from the slope of the whole cell's dipole, so it includes the slab's screening, and is that for a field in the vacuum. That slope is found from the forces in fields of ±0.1 V/Å. The in-plane one sums both directions, from PBEsol's Born charges by perturbation theory, with no dipole correction. These are rough on so few k-points, and what their sum misses zero by is taken off the slab's own heavy atoms. ", "anharmonicity": "“With anharmonicity” is an estimate for stretches of H, which takes each bond as a Morse oscillator whose exponent is from DFT's forces at ±0.06 Å, with one exponent for all of a carbon's H. It's rough for hydrogen-bonded groups."}, "known_errors": ["Against 31 measured bands of groups on semiconductors, r²SCAN+rVV10's wavenumbers (with anharmonicity for stretches of H, and otherwise harmonic) are a median 0.6% off, or 12 cm⁻¹, with 12 too high. 30 are within 6%, and the worst is 7% off. Of 23 differences of 20 cm⁻¹ or more between like bands, 23 have the right sign, and their median error is 30%. That passed our marks, which were a median of 2.5%, nine in ten within 6%, four signs in five, and differences to 50%.", "Intensities weren't checked on surfaces. In 21 measured bands of 8 small gases, r²SCAN+rVV10's are a median 18% off, and lie between 0.7 and 1.6 times the measured ones, which are themselves unsure by 10 to 20%.", "On 10 structures, letting one more shell of atoms move moved the bands above 1200 cm⁻¹ by a median of under 0.1% (at most 0.9%), and moved or split the lower ones by a median 0.7% (at most 7.4%). The former's intensities of over 10 km/mol changed by a median of under 1% (at most 87%).", "On 10 structures, a cutoff of 800 eV with finer grids (or on a metal a finer k-mesh and semicore shells) moved the bands above 1200 cm⁻¹ by a median 0.4% (at most 0.9%), and moved or split the lower ones by a median 0.2% (at most 2.1%). The former's intensities of over 10 km/mol changed by a median 3% (at most 25%).", "Wavenumbers are unscaled, and are for this one structure at rest, with its periodic images moving in phase. Overtones, Fermi resonances, line widths, temperature, other conformers and sites, and coupling to groups that are held are all left out."], "before_the_step": {"moving_atoms": "Si₄H₄", "modes_given": "12 of 24", "bands": [{"assignment": "Si–H stretch of SiH on three Si", "at": "Si1 Si8 Si9 Si10", "modes": 4, "harmonic_per_cm": {"r²SCAN+rVV10": 2143, "rev-vdW-DF2": 2068, "PBEsol": 2081}, "range_per_cm": [2138, 2156], "with_anharmonicity_per_cm": 2063, "harmonic_with_D_per_cm": 1541, "bond_Å": {"r²SCAN+rVV10": 1.495, "rev-vdW-DF2": 1.508, "PBEsol": 1.509}, "force_constant_eV_per_Å2": 15.8}, {"assignment": "bend of SiH on three Si", "at": "Si1 Si8 Si9 Si10", "modes": 8, "harmonic_per_cm": {"r²SCAN+rVV10": 627, "rev-vdW-DF2": 604, "PBEsol": 589}, "range_per_cm": [605, 643], "harmonic_with_D_per_cm": 469}], "agreement": "rev-vdW-DF2's wavenumbers lie a mean 3.6% below r²SCAN+rVV10's. PBEsol's wavenumbers lie a mean 4.5% below r²SCAN+rVV10's.", "positions_Å": "Si1 -0.02 1.38 13.62; Si8 3.84 -4.07 13.62; Si9 7.69 -4.07 13.62; Si10 1.92 -2.72 13.64; H73 -0.03 0.50 14.83; H78 3.86 -4.96 14.82; H79 7.69 -4.96 14.83; H80 1.91 -1.87 14.87"}, "after_the_step": {"moving_atoms": "GaSi₆H₄Cl₃", "modes_given": "15 of 42", "bands": [{"assignment": "Si–H stretch of SiH on three Si", "at": "Si1 Si8 Si9", "modes": 3, "harmonic_per_cm": {"r²SCAN+rVV10": 2179, "rev-vdW-DF2": 2106, "PBEsol": 2107}, "with_anharmonicity_per_cm": 2101, "harmonic_with_D_per_cm": 1567, "bond_Å": {"r²SCAN+rVV10": 1.49, "rev-vdW-DF2": 1.502, "PBEsol": 1.505}, "force_constant_eV_per_Å2": 16.3}, {"assignment": "Si–H stretch of SiH on three Si", "at": "Si10", "modes": 1, "harmonic_per_cm": {"r²SCAN+rVV10": 2123, "rev-vdW-DF2": 2054, "PBEsol": 2050}, "with_anharmonicity_per_cm": 2042, "harmonic_with_D_per_cm": 1526, "bond_Å": {"r²SCAN+rVV10": 1.498, "rev-vdW-DF2": 1.51, "PBEsol": 1.513}, "force_constant_eV_per_Å2": 15.4}, {"assignment": "bend of SiH on three Si", "at": "Si1 Si8 Si9 Si10", "modes": 8, "harmonic_per_cm": {"r²SCAN+rVV10": 627, "rev-vdW-DF2": 605, "PBEsol": 589}, "range_per_cm": [604, 652], "harmonic_with_D_per_cm": 470}, {"assignment": "Si–Cl stretch of Cl on Si", "at": "Cl84", "mixed_with": "motion of the slab's own bonds (16%)", "modes": 1, "harmonic_per_cm": {"r²SCAN+rVV10": 511, "rev-vdW-DF2": 492, "PBEsol": 504}, "harmonic_with_D_per_cm": 511, "bond_Å": {"r²SCAN+rVV10": 2.09, "rev-vdW-DF2": 2.109, "PBEsol": 2.094}, "force_constant_eV_per_Å2": 12.6}, {"assignment": "symmetric Ga–Cl stretch of Cl on Ga", "at": "Cl86", "share_percent": 45, "mixed_with": "Si–Ga stretch of Ga on two Cl and Si (34%); motion of the slab's own bonds (18%)", "coupling_percent": 6, "modes": 1, "harmonic_per_cm": {"r²SCAN+rVV10": 430, "rev-vdW-DF2": 410, "PBEsol": 418}, "harmonic_with_D_per_cm": 430, "bond_Å": {"r²SCAN+rVV10": 2.142, "rev-vdW-DF2": 2.161, "PBEsol": 2.143}, "force_constant_eV_per_Å2": 13.1}, {"assignment": "antisymmetric Ga–Cl stretch of Cl on Ga", "at": "Cl85 Cl86", "modes": 1, "harmonic_per_cm": {"r²SCAN+rVV10": 410, "rev-vdW-DF2": 389, "PBEsol": 399}, "harmonic_with_D_per_cm": 410, "normal_intensity_km_per_mol": {"r²SCAN+rVV10": 1.3, "rev-vdW-DF2": 0.8, "PBEsol": 1.1}, "bond_Å": {"r²SCAN+rVV10": 2.145, "rev-vdW-DF2": 2.164, "PBEsol": 2.146}, "force_constant_eV_per_Å2": 12.9}], "agreement": "rev-vdW-DF2's wavenumbers lie a mean 3.9% below r²SCAN+rVV10's, and it agrees on the order of 6 of 6 pairs of bands 20 to 200 cm⁻¹ apart. PBEsol's wavenumbers lie a mean 3.3% below r²SCAN+rVV10's, and it agrees on the order of 6 of 6 pairs of bands 20 to 200 cm⁻¹ apart.", "positions_Å": "Si1 -0.01 1.36 13.62; Si2 3.83 1.37 13.60; Si5 5.78 2.66 13.58; Si8 3.83 -4.06 13.63; Si9 7.71 -4.06 13.63; Si10 1.92 -2.71 13.61; H73 -0.02 0.47 14.81; H78 3.79 -4.91 14.85; H79 7.74 -4.92 14.85; H80 1.93 -1.82 14.82; Ga83 3.85 0.51 15.82; Cl84 5.73 3.75 15.37; Cl85 2.07 0.61 17.02; Cl86 5.53 -0.06 17.01"}, "difference_spectrum": {"about": "r²SCAN+rVV10's harmonic spectrum of the moving groups alone, after the step less before, for a field along the normal, with Gaussian lines 20 cm⁻¹ wide at half height. These are its largest peaks above 950 cm⁻¹ that come from the bands given, each as the km/mol of one line of the same height. A band that only shifts makes a loss beside a gain, though one of the two can be too low or too weak to be listed. Gases aren't included. Nor are any groups that were held, whose intensities can change by as much or more, as an adsorbate screens or turns them.", "peaks": [{"per_cm": 2180, "mostly": "Si–H stretch of SiH on three Si"}, {"per_cm": 2145, "mostly": "Si–H stretch of SiH on three Si"}, {"per_cm": 2119, "mostly": "Si–H stretch of SiH on three Si"}], "held_groups": "By PBEsol's forces in fields of ±0.1 V/Å, and with each bond as a local mode, the held bonds' stretches' summed normal intensity goes from 43 to 16 km/mol for 6 Si–H."}, "run_times": ["r²SCAN+rVV10 relaxation in VASP, after a rough warm-up in PBEsol, 2 runs (82 to 86 atoms): 321 to 1,047 s each on 32 vCPUs (AMD EPYC).", "r²SCAN+rVV10 force constants and dipole derivatives by finite differences in VASP, after a rough warm-up in PBEsol, 6 runs (82 to 86 atoms): 3,273 to 4,888 s each on 32 vCPUs (AMD EPYC, Intel Xeon).", "r²SCAN+rVV10 forces in two fields along the normal in VASP, after a rough warm-up in PBEsol, 2 runs (82 to 86 atoms): 356 to 913 s each on 32 vCPUs (AMD EPYC).", "rev-vdW-DF2 relaxation in VASP, after a rough warm-up in PBEsol, 2 runs (82 to 86 atoms): 942 to 1,021 s each on 16 vCPUs (AMD EPYC).", "rev-vdW-DF2 force constants and dipole derivatives by finite differences in VASP, after a rough warm-up in PBEsol, 3 runs (82 to 86 atoms): 5,226 to 7,806 s each on 16 vCPUs (AMD EPYC).", "rev-vdW-DF2 forces in two fields along the normal in VASP, after a rough warm-up in PBEsol, 2 runs (82 to 86 atoms): 441 to 472 s each on 16 vCPUs (AMD EPYC).", "PBEsol relaxation in VASP, after a rough warm-up in PBEsol, 2 runs (82 to 86 atoms): 325 to 592 s each on 16 vCPUs (AMD EPYC, Intel Xeon).", "PBEsol force constants and dipole derivatives by finite differences in VASP, after a rough warm-up in PBEsol, 3 runs (82 to 86 atoms): 3,595 to 5,664 s each on 16 vCPUs (AMD EPYC).", "PBEsol Born charges by perturbation theory in VASP, after a rough warm-up in PBEsol, 2 runs (82 to 86 atoms): 1,225 to 1,938 s each on 16 vCPUs (AMD EPYC).", "PBEsol forces in two fields along the normal in VASP, after a rough warm-up in PBEsol, 2 runs (82 to 86 atoms): 242 to 389 s each on 16 vCPUs (AMD EPYC, Intel Xeon)."]}